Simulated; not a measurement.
{"formula": "InSb2Se4Br", "space_group": "C2/m", "property": "relaxed structure and ground state", "method": {"name": "B3LYP", "program": "dft", "in_general": "The crystal is relaxed with density functional theory in a plane-wave PAW code, using B3LYP, a hybrid functional that was fitted to molecules, with a fifth of exact exchange, with spin. DFT starts from a learned potential's guess (PET-MAD or PET-OMat) where that lies near the starting structure, and from the starting structure too where the guess goes far. A few collinear magnetic orders are tried wherever a moment survives, and the relaxation keeps the starting symmetry unless such an order lowers it. All this is at 0 K, for perfectly ordered crystals, without zero-point energy, spin–orbit coupling, a Hubbard U or long-range dispersion forces. Here r²SCAN relaxes each crystal first and searches its magnetic orders. B3LYP then relaxes it again on a coarser k-mesh, and its energy is corrected to the usual mesh by the change that r²SCAN shows between the two. In HSE06, where we tested it, that leaves an error of about 2 meV per atom in an insulator, and up to 20 in a metal. Where both functionals give a crystal no moments and a gap of over 0.15 eV, and r²SCAN shows that the coarser mesh displaces its structure, that is corrected in the same way."}, "caution": "Some of these results are doubtful; see the notes after them.", "values": {"volume_Å3_per_atom": 35.95, "density_g_per_cm3": 4.35, "band_gap_eV": 2.11, "least_direct_gap_eV": 2.14, "magnetic_order": "none"}, "structure": {"cell": {"a": 23.758, "b": 4.076, "c": 14.81, "beta": 126.67}, "sites": [["In", "4i", 0.1683, 0, 0.4227], ["Sb", "4i", 0.2149, 0, 0.0787], ["Sb", "4i", 0.4624, 0, 0.1931], ["Se", "4i", 0.0382, 0, 0.1952], ["Se", "4i", 0.1743, 0, 0.8739], ["Se", "4i", 0.2852, 0, 0.6391], ["Se", "4i", 0.3828, 0, 0.9698], ["Br", "4i", 0.3978, 0, 0.5286]], "relaxed_in": "B3LYP", "starting_structure": "a measured one from the Crystallography Open Database", "before_relaxation": {"space_group": "C2/m", "cell": {"a": 20.772, "b": 4.002, "c": 11.939, "beta": 118.14}, "sites": [["In", "4i", 0.1627, 0, 0.44], ["Sb", "4i", 0.2023, 0, 0.092], ["Sb", "4i", 0.4529, 0, 0.2226], ["Se", "4i", 0.0384, 0, 0.2147], ["Se", "4i", 0.1798, 0, 0.859], ["Se", "4i", 0.2879, 0, 0.6554], ["Se", "4i", 0.4028, 0, 0.9772], ["Br", "4i", 0.3956, 0, 0.4654]]}}, "measured": ["Measured at an unlisted temperature: a = 20.772 Å, b = 4.002 Å, c = 11.939 Å and β = 118.14° (Wang and Hwu, Chemistry of Materials, 2007; COD 4001461). The relaxed volume is 31.4% larger. In the measured cell, the relaxed fractional coordinates put every atom within 0.74 Å of its measured place."], "notes_on_the_results": {"notes": ["Relaxed InSb₂Se₄Br: space group C2/m, 16 atoms in the primitive cell, 35.95 Å³ per atom, 4.35 g/cm³", "Neighbours: In has 4 Se (1 at 2.71, 2 at 2.72 and 1 at 2.91 Å) and 2 Br at 2.91 Å [InSe₄Br₂ octahedron, angles 86 to 97°]. Sb1 has 5 Se (1 at 2.58, 2 at 2.84 and 2 at 3.06 Å) [SbSe₅ square pyramid]. Sb2 has 5 Se (1 at 2.65, 2 at 2.71 and 2 at 3.44 Å) and 1 Br at 3.42 Å [SbSe₃ trigonal pyramid]. Se1 has 2 Sb at 2.71 Å and 1 In at 2.91 Å. Se2 has 5 Sb (1 at 2.58, 2 at 3.06 and 2 at 3.44 Å). Se3 has 3 In (1 at 2.71 and 2 at 2.72 Å). Se4 has 3 Sb (1 at 2.65 and 2 at 2.84 Å). Br has 2 In at 2.91 Å (89° apart) and 1 Sb at 3.42 Å. The shortest In–In distance is 3.72 Å.", "The strongest bonds, judged by their lengths, form layers, and the shortest contact between those is Se–Se at 3.97 Å.", "Elemental Sb couldn't be calculated in B3LYP, so there is no formation energy.", "Magnetism: no moments.", "r²SCAN had relaxed the crystal to 28.83 Å³ per atom.", "Band gap (B3LYP): 2.11 eV, indirect, from a point near k = (0.18, 0.03, −0.46) to a point near k = (0.66, 0, −0.15). At their nearest, the two edges' k-points lie 0.28 Å⁻¹ apart. The least direct gap is 2.14 eV, at a point near k = (0.5, 0, 0). On this structure r²SCAN's gap is 1.38 eV, from a point near k = (0.18, 0.03, −0.46) to the zone-boundary point k = (1, 0, −0.5), and its least direct gap is 1.41 eV. Here k is in the reciprocal axes of the conventional cell."], "on_the_method": {"caveats": ["Its layers, chains or molecules are all but unbound in this functional, so its volume probably depends on where the relaxation stopped."]}}, "run_times": {"this_calculation": ["r²SCAN single point, 2 runs (16 atoms): 14 s (12 k-points) and 49 s (24 k-points, spin-polarised) on 4 vCPUs (Intel Xeon).", "r²SCAN single point (16 atoms, 96 k-points): 19 s on 16 vCPUs (Intel Xeon).", "r²SCAN relaxation, 2 runs (16 atoms): 13 s (81 k-points, 6 steps) and 18 s (24 k-points, 10 steps) on 16 vCPUs (AMD EPYC).", "B3LYP relaxation, 2 runs (16 atoms): 74 s (12 k-points, 2 steps) and 6.4 min (15 k-points, 15 steps) on 16 vCPUs (Intel Xeon).", "r²SCAN single point with band energies, 3 runs (16 atoms, 24 k-points): from 15 s (bands at 28 k-points) to 23 s (bands at 26 k-points) on 16 vCPUs (Intel Xeon), summing to 61 s.", "B3LYP single point with band energies (16 atoms, 24 k-points, bands at 3 k-points): 34 s on 32 vCPUs (AMD EPYC).", "Together these used 2.9 vCPU-hours."]}}